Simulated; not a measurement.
{"formula": "VO2", "space_group": "P2_1/c", "property": "orbital make-up of the electronic states", "method": {"name": "r²SCAN+U (U = 1 eV on V), with Löwdin's projections of the states", "program": "our DFT code", "known_error": "In our tests on eleven compounds of Cr to Ni, VASP's U, which acts on other orbitals than our DFT code's, gave the d states 1 to 9 points more of the valence edge, in one made the lowest empty state another band's, and moved the d states' centre up by up to 0.4 eV and the anion's p down by up to 0.6 in the five where those were compared, while another choice of orbitals often changes a share by 10 to 60% of itself."}, "notes": ["Our DFT code projects the states on free atoms' orbitals, made orthogonal by Löwdin's method, and our own script averages over energy, so counts and shares are approximate.", "A shell's centre is the mean energy of the middle 80% of its filled states, over all its element's atoms, and its marks are the means around their 10% and 90% points. Its count includes its share of the bonds, so a formally empty shell has one too.", "What a shell has below the lowest energy that is counted, as in the 2s bands of N, O and F, is left out, so its count can be short.", "Energies are from the valence-band top, and states are counted down to −12 eV. A shell may have gaps between its marks, so its centre is a mean and needn't be a level. Weight in a distant band can pull a mark far out, and the centre too.", "The U lowers the filled states of the shell that it acts on and raises the empty ones, so these figures depend on its size.", "The shares of the highest filled and the lowest empty state are means over any states that are degenerate with them. Those within 0.3 eV can differ, since a flatter band nearby can outweigh that state.", "The rest of the states lies in shells that aren't named, such as most elements' outer s, or in no orbital, as between the atoms. Most metals' empty p shells aren't projected on, so their neighbours' counts and shares take in part of that weight.", "The remaining notes are on the crystal's structure and ground state.", "r²SCAN+U can choose the wrong magnetic order, or give one to a crystal that really has none.", "A U can give moments to a compound with one d electron that really has none, as it does the metal SrVO₃, and VO₂, whose ions really pair."], "caution": "The crystal's structure or ground state is in some doubt; see the notes after the results.", "structure": {"cell": {"a": 5.362, "b": 4.458, "c": 5.351, "beta": 111.95}, "sites": [["V", "4e", 0.2482, 0.01, 0.2363], ["O", "4e", 0.1021, 0.7019, 0.4053], ["O", "4e", 0.4018, 0.2006, 0.6085]], "relaxed_in": "r²SCAN+U (U = 1 eV on V)", "starting_structure": "a measured one from the Crystallography Open Database"}, "values": {"filled_shells": {"V 3d": {"electrons_per_atom": 2.9, "centre_eV": -3.47, "lower_mark_eV": -6.1, "upper_mark_eV": -0.3}, "O 2p": {"electrons_per_atom": 4.9, "centre_eV": -3.85, "lower_mark_eV": -6.0, "upper_mark_eV": -1.8}}, "shares_within_0.3_eV_of_the_valence_band_top_percent": {"V 3d": 75, "O 2p": 24, "the rest": 2}, "shares_within_0.3_eV_of_the_conduction_band_bottom_percent": {"V 3d": 89, "O 2p": 10, "the rest": 1}, "shares_of_the_highest_filled_state_percent": {"V 3d": 67, "O 2p": 32, "the rest": 2}, "shares_of_the_lowest_empty_state_percent": {"V 3d": 92, "O 2p": 7, "the rest": 2}, "other_spins_edge_below_the_valence_band_top_eV": 0.85, "other_spins_edge_above_the_conduction_band_bottom_eV": 0.92, "top_and_bottom_have_opposite_spins": false}, "ground_state": {"method": "r²SCAN+U", "program": "our DFT code", "energy_above_hull_meV_per_atom": 0, "magnetic_order": "ferromagnetic", "kind_of_order_is_decided_in_this_method": false}, "notes_on_the_results": {"notes": ["The remaining notes are on the crystal's structure and ground state.", "The magnetic order is undecided, since the lowest states are too close to rank with confidence.", "The gap depends on the order: in r²SCAN+U and on the same k-points, another state, with opposed spins and no net moment, has a gap that is 0.41 eV wider.", "The electrons with a U may settle in several states, and this is the lowest that a search found in this cell."]}, "run_times": {"this_property": ["Our DFT code, r²SCAN+U single point with density of states (12 atoms, 252 k-points, 1,573-point k-mesh for the density of states, spin-polarised): 56 s on 16 vCPUs (Intel Xeon)."]}}